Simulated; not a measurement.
{"formula": "Zn2GaSn", "space_group": "I-42d", "property": "electric field gradients and quadrupole couplings", "method": {"name": "r²SCAN", "program": "dft", "known_error": "In our tests on 74 crystals, 83 quadrupole couplings of various elements lay typically 10% from the measured ones, and within 25% four times in five, though small ones can be far off."}, "notes": ["The gradients are for atoms at rest. Vzz is the tensor's principal value of largest size. A coupling is the size of eQVzz/h, for the isotope's tabulated quadrupole moment Q (Stone, IAEA, INDC(NDS)-0833, 2021).", "Spin–orbit coupling is left out, which can move the gradients at and beside Sn. In our tests it moved some heavy elements' by next to nothing, and Bi's in Bi₂Se₃ by over half.", "The remaining notes are on the crystal's structure and ground state.", "r²SCAN puts grey tin, the reference for Sn, about 0.1 eV per atom too far below white tin, the metal (against the real difference in Mehl et al., arXiv:2010.07168). So a metal's formation energy can be about 0.1 eV too high for each Sn atom, as our fit to measured intermetallics also finds, with a wide scatter. That changes its energy above the hull only where elemental Sn is a competing phase."], "caution": "Some of these results are doubtful; see the notes after them.", "values": {"sites": {"Zn": {"Vzz_1e21_V_per_m2": -5.33, "asymmetry": 0.27, "isotope": "67Zn", "quadrupole_coupling_size_MHz": 15.7, "highest_NQR_line_MHz": 4.65}, "Ga": {"Vzz_1e21_V_per_m2": -11.7, "asymmetry": 0.0, "Vzz_axis": "along c", "isotope": "69Ga", "quadrupole_coupling_size_MHz": 48.3, "highest_NQR_line_MHz": 24.1}, "Sn": {"Vzz_1e21_V_per_m2": -18.9, "asymmetry": 0.0}}}, "structure": {"cell": {"a": 4.418, "c": 16.585}, "sites": [["Zn", "8d", 0.1927, 0.25, 0.125], ["Ga", "4a", 0, 0, 0], ["Sn", "4b", 0, 0, 0.5]], "relaxed_in": "r²SCAN", "starting_structure": "a calculated one from the Alexandria database"}, "ground_state": {"method": "r²SCAN", "program": "dft", "energy_above_hull_meV_per_atom": 112, "magnetic_order": "none"}, "notes_on_the_results": {"notes": ["By Löwdin's projections, Ga's p orbital along the axis of Vzz holds 1.22 electrons, and the two across it 0.75 each on average. These counts move charge from anions to cations, so they compare only between sites with like neighbours, and to about 0.03 electron. In our tests such counts followed large changes of a gradient, but not always those of about 10%.", "At Zn and Sn, a coarser mesh of k-points may change the gradient by up to a quarter, or by 0.04 × 10²¹ V/m² where it is small."]}, "run_times": {"this_property": ["r²SCAN single point with electric field gradients (8 atoms, 2,700 k-points): 11 s on 16 vCPUs (AMD EPYC).", "r²SCAN single point with electric field gradients (8 atoms, 1,125 k-points): 62 s on 4 vCPUs (Intel Xeon).", "r²SCAN single point (8 atoms, 512 k-points): 54 s on 4 vCPUs (Intel Xeon).", "Together these used 11 vCPU-minutes."]}}